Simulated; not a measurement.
{"series": "Responses to fields and strains: HfO2 with 2 Mg on cation sites and 2 anion vacancies, in a cell of 32 formula units, as a (111) film", "what_changes": "the strain", "about": "These values are gathered from the members' own records, and the series may have further members that aren't given here. A pair of members is compared in the methods that have both. The methods disagree on it if two put it in opposite orders, each by more than any stated margin, and it's otherwise too close to tell if one is within that margin. Signs are counted likewise. A percentage is null where the mean size is within the margin. Agreement between methods doesn't show that they're right.", "quantities": [{"quantity": "the polar phase's static permittivity normal to the film", "methods_and_checks": ["DFT, for one domain at 0 K, from structures that the learned potential PET-MAD proposed. Each functional has its own relaxations. Against measurements, the static permittivity of stress-free cells in r²SCAN+rVV10 had errors of −31 to +145% (8 values) in HfO2 and its alloys and −11 to +27% (6 values) in ZrO2 and its alloys."], "members": [{"member": "-2%", "r²SCAN+rVV10": 21.9, "r²SCAN": 22.6, "PBEsol": 23.4, "LDA": 22.3}, {"member": "0%", "r²SCAN+rVV10": 21.1, "r²SCAN": 21.5, "PBEsol": 22.4, "LDA": 21.4}, {"member": "2%", "r²SCAN+rVV10": 23.8, "r²SCAN": 24.0, "PBEsol": 25.1, "LDA": 24.2}], "agreement": {"margin": 0.2, "all methods": {"on_each_member's_sign": {"agree": 3, "disagree": 0}, "on_each_pair's_order": {"agree": 3, "disagree": 0}}, "r²SCAN against r²SCAN+rVV10": {"on_each_member's_sign": {"agree": 3, "disagree": 0}, "on_each_pair's_order": {"agree": 3, "disagree": 0}, "mean_difference": 0.433, "mean_absolute_difference_as_percent_of_the_mean_size": 1.9, "mean_absolute_difference_in_changes_between_members_as_percent_of_their_mean_size": 18.5}, "PBEsol against r²SCAN+rVV10": {"on_each_member's_sign": {"agree": 3, "disagree": 0}, "on_each_pair's_order": {"agree": 3, "disagree": 0}, "mean_difference": 1.37, "mean_absolute_difference_as_percent_of_the_mean_size": 6.1, "mean_absolute_difference_in_changes_between_members_as_percent_of_their_mean_size": 7.4}, "LDA against r²SCAN+rVV10": {"on_each_member's_sign": {"agree": 3, "disagree": 0}, "on_each_pair's_order": {"agree": 3, "disagree": 0}, "mean_difference": 0.367, "mean_absolute_difference_as_percent_of_the_mean_size": 1.6, "mean_absolute_difference_in_changes_between_members_as_percent_of_their_mean_size": 3.7}}}, {"quantity": "the polar phase's e33, in C/m²", "methods_and_checks": ["DFT, for one domain at 0 K, from structures that the learned potential PET-MAD proposed. Each functional has its own relaxations. Signs are for an axis along the polarisation, as counted from the fluorite structure. This quantity wasn't checked against measurements in HfO2 or ZrO2."], "members": [{"member": "-2%", "r²SCAN": -1.09, "PBEsol": -1.19, "LDA": -1.36}, {"member": "0%", "r²SCAN": -0.87, "PBEsol": -0.93, "LDA": -1.04}, {"member": "2%", "r²SCAN": -0.81, "PBEsol": -0.75, "LDA": -0.74}]}, {"quantity": "the polar phase's d33 with its plane clamped, in pm/V", "methods_and_checks": ["DFT, for one domain at 0 K, from structures that the learned potential PET-MAD proposed. Each functional has its own relaxations. Signs are for an axis along the polarisation, as counted from the fluorite structure. This quantity wasn't checked against measurements in HfO2 or ZrO2."], "members": [{"member": "-2%", "r²SCAN": -3.11, "PBEsol": -2.89, "LDA": -2.38}, {"member": "0%", "r²SCAN": -1.04, "PBEsol": -0.79, "LDA": -0.29}, {"member": "2%", "r²SCAN": 4.05, "PBEsol": 4.79, "LDA": 4.52}]}, {"quantity": "the tetragonal phase's static permittivity normal to the film, with its fourfold axis at about 55° to the film's normal", "methods_and_checks": ["DFT, for one domain at 0 K, from structures that the learned potential PET-MAD proposed. Each functional has its own relaxations. Against measurements, the static permittivity of stress-free cells in r²SCAN+rVV10 had errors of −31 to +145% (8 values) in HfO2 and its alloys and −11 to +27% (6 values) in ZrO2 and its alloys."], "members": [{"member": "-2%", "note": "In every method the tetragonal cell has distorted with the cell's own period, and only 36 to 53% of the Hf and Zr that could have eight bonds keep them. That can halve its permittivity.", "r²SCAN+rVV10": 32.5, "r²SCAN": 38.7, "PBEsol": 50.8}, {"member": "0%", "note": "In every method the tetragonal cell has distorted with the cell's own period, and only 62% of the Hf and Zr that could have eight bonds keep them. That can halve its permittivity.", "r²SCAN+rVV10": 36.0, "r²SCAN": 50.2, "PBEsol": 40.3, "LDA": 31.8}, {"member": "2%", "note": "In every method the tetragonal cell has distorted with the cell's own period, and only 31 to 40% of the Hf and Zr that could have eight bonds keep them. That can halve its permittivity.", "r²SCAN+rVV10": 22.7, "r²SCAN": 24.3, "PBEsol": 24.3, "LDA": 22.4}], "agreement": {"margin": 0.3, "all methods": {"on_each_member's_sign": {"agree": 3, "disagree": 0}, "on_each_pair's_order": {"agree": 2, "disagree": 1}}, "r²SCAN against r²SCAN+rVV10": {"on_each_member's_sign": {"agree": 3, "disagree": 0}, "on_each_pair's_order": {"agree": 3, "disagree": 0}, "mean_difference": 7.33, "mean_absolute_difference_as_percent_of_the_mean_size": 24.1, "mean_absolute_difference_in_changes_between_members_as_percent_of_their_mean_size": 94.7}, "PBEsol against r²SCAN+rVV10": {"on_each_member's_sign": {"agree": 3, "disagree": 0}, "on_each_pair's_order": {"agree": 2, "disagree": 1}, "mean_difference": 8.07, "mean_absolute_difference_as_percent_of_the_mean_size": 26.5, "mean_absolute_difference_in_changes_between_members_as_percent_of_their_mean_size": 125.6}, "LDA against r²SCAN+rVV10": {"on_each_member's_sign": {"agree": 2, "disagree": 0}, "on_each_pair's_order": {"agree": 1, "disagree": 0}, "mean_difference": -2.25, "mean_absolute_difference_as_percent_of_the_mean_size": 7.7, "mean_absolute_difference_in_changes_between_members_as_percent_of_their_mean_size": 29.3}}}, {"quantity": "the monoclinic phase's static permittivity normal to the film, with its long axis (when stress-free) at about 55° to the film's normal, its twofold axis at about 55° to the film's normal and the normal within its acute angle", "methods_and_checks": ["DFT, for one domain at 0 K, from structures that the learned potential PET-MAD proposed. Each functional has its own relaxations. Against measurements, the static permittivity of stress-free cells in r²SCAN+rVV10 had errors of −31 to +145% (8 values) in HfO2 and its alloys and −11 to +27% (6 values) in ZrO2 and its alloys."], "members": [{"member": "-2%", "note": "In every method the monoclinic cell lies 33 to 45% of the way from the pure phase to the tetragonal phase, so its permittivity can be far from an undistorted one's.", "r²SCAN+rVV10": 19.4, "r²SCAN": 19.7, "PBEsol": 20.3, "LDA": 21.7}, {"member": "0%", "note": "In every method the monoclinic cell lies 31 to 42% of the way from the pure phase to the tetragonal phase, so its permittivity can be far from an undistorted one's.", "r²SCAN+rVV10": 21.3, "r²SCAN": 20.6, "PBEsol": 21.1, "LDA": 23.3}], "agreement": {"margin": 0.2, "all methods": {"on_each_member's_sign": {"agree": 2, "disagree": 0}, "on_each_pair's_order": {"agree": 1, "disagree": 0}}, "r²SCAN against r²SCAN+rVV10": {"on_each_member's_sign": {"agree": 2, "disagree": 0}, "on_each_pair's_order": {"agree": 1, "disagree": 0}, "mean_difference": -0.2, "mean_absolute_difference_as_percent_of_the_mean_size": 2.5, "mean_absolute_difference_in_changes_between_members_as_percent_of_their_mean_size": 52.6}, "PBEsol against r²SCAN+rVV10": {"on_each_member's_sign": {"agree": 2, "disagree": 0}, "on_each_pair's_order": {"agree": 1, "disagree": 0}, "mean_difference": 0.35, "mean_absolute_difference_as_percent_of_the_mean_size": 2.7, "mean_absolute_difference_in_changes_between_members_as_percent_of_their_mean_size": 57.9}, "LDA against r²SCAN+rVV10": {"on_each_member's_sign": {"agree": 2, "disagree": 0}, "on_each_pair's_order": {"agree": 1, "disagree": 0}, "mean_difference": 2.15, "mean_absolute_difference_as_percent_of_the_mean_size": 10.6, "mean_absolute_difference_in_changes_between_members_as_percent_of_their_mean_size": 15.8}}}]}